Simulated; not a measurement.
{"formula": "BaCaMgAsP", "space_group": "Cmc2_1", "property": "point defect", "of": {"defect": "Li on Ca's site"}, "method": {"name": "HSE06 supercell at one k-point, with the atoms held where r²SCAN+rVV10 left them after a search in PBEsol, and corrected for its size", "program": "VASP 6.6.1, with our DFT code for the band gap and the permittivities, and pydefect 0.10.1 for the correction"}, "notes": ["Charges from +1 to −1 were calculated, in a supercell of 50 atoms whose images lie 11.3 Å apart. There, at one mean-value k-point, away from Γ, VASP relaxed ten defect structures with PBEsol, and then, with r²SCAN+rVV10, the best at each charge that the defect held. A relaxation stops, often at its first step in the second functional, once it is predicted to gain under 4 meV more in the first or 8 meV in the second, and that gain is counted. One that runs out of steps may have up to 50 meV left. The size correction (after Kumagai and Oba) uses a static permittivity of 14.7 to 17.4 by axis.", "Only the nearest neighbours are listed, so longer bonds may be left out.", "A shallow level's depth isn't the hybrid's own, since the model takes its mass and permittivity from the study in r²SCAN."], "caution": "Some of these results are doubtful; see the notes after them.", "structure": {"cell": {"a": 4.394, "b": 17.381, "c": 7.118}, "sites": [["Ba", "4a", 0, 0.2018, 0], ["Ca", "4a", 0, 0.0287, 0.309], ["Mg", "4a", 0, 0.4066, 0.1412], ["As", "4a", 0, 0.4443, 0.5171], ["P", "4a", 0, 0.1613, 0.5511]], "relaxed_in": "r²SCAN+rVV10", "starting_structure": "a calculated one from the Open Quantum Materials Database"}, "values": {"host_band_gap_eV": 1.31, "stable_charges": [0, -1], "transition_levels": [{"charges": "0/-1", "above_valence_band_eV": 0.02, "below_conduction_band_eV": 1.29, "kind": "shallow acceptor"}]}, "ground_state": {"method": "r²SCAN+rVV10", "program": "our DFT code", "energy_above_hull_meV_per_atom": 4, "magnetic_order": "none"}, "notes_on_the_results": {"notes": ["VASP then ran HSE06 on two of the defect's structures and on the perfect cell, with the atoms held. Those are the states that were stable in r²SCAN or might become so, and the hybrid hasn't tested any other charge. The valence-band top is the perfect cell's highest level, moved by r²SCAN's step from its k-point to the true top, and the gap of 1.3 eV is HSE06's by our DFT code.", "As the Fermi level rises through the gap, the defect's charge goes from 0 to −1. (0/−1) is shallow: no deeper state of its hole was found, and a hydrogen-like model with a calculated band mass of 0.44 free-electron masses binds it by roughly 0.023 eV. No positive state was found to be stable in the gap.", "Counting from the valence-band top, the study from r²SCAN+rVV10's energies, in the same gap, has (0/−1) shallow, about 0.023 eV from the valence-band top by a hydrogen-like model.", "At a charge of −1, it has 1 P at 2.75 Å, 4 As at 2.95 to 3.20 Å and 4 Mg at 3.19 to 3.29 Å, where Ca had 1 P at 2.88 Å, 4 As at 3.03 to 3.06 Å and 4 Mg at 3.28 to 3.42 Å.", "In HSE06 some of the charge is in a band at a charge of 0, so that state is left out.", "These further numbers aren't settled. A state at a charge of 0 isn't counted, since some of the charge is in a band. If it is counted, then by HSE06's own states, at 0 and −1, (0/−1) lies 0.12 eV above the valence-band top. The energy of so spread a hole depends on the cell. At its one k-point, the perfect crystal's highest filled level lies 0.13 eV below the valence-band top, and the hole gains up to 0.10 eV by exchange with itself.", "The remaining notes are on the crystal's structure and ground state.", "At its size, the gap in r²SCAN+rVV10 is typically 20 to 40% too narrow, by our tests, and can be under half the real one."], "on_the_method": {"known_error": "Only two deep acceptors' levels were checked, which were 0.06 and 0.13 eV deeper than measured."}}, "run_times": {"this_property": ["Our DFT code, r²SCAN single point, 2 runs (10 atoms): 15 s (40 k-points) and 27 s (162 k-points) on 4 vCPUs (AMD EPYC).", "Our DFT code, r²SCAN single point with band energies, 2 runs (10 atoms, 40 k-points): 12 s (bands at 8 k-points) and 29 s (bands at 63 k-points) on 4 vCPUs (AMD EPYC).", "Our DFT code, HSE06 single point with band energies (10 atoms, 48 k-points, bands at 2 k-points): 2.2 min on 16 vCPUs (Intel Xeon).", "Our DFT code, r²SCAN single point with band energies (10 atoms, 80 k-points, bands at 4 k-points): 15 s on 4 vCPUs (Intel Xeon).", "Our DFT code, r²SCAN DFPT Γ-point phonons, permittivity and Born charges with their ground state (10 atoms, 120 k-points, further k-points of its own for the field's response): 2.9 min on 16 vCPUs (Intel Xeon).", "pydefect, finite-size charge corrections, 10 runs: 2 s each on 4 vCPUs, summing to 20 s.", "Its runs, timed or not, include those on the perfect crystal, and the semilocal search for the defect's structures."]}}